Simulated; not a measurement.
{"material": "amorphous SiO₂/largely crystalline HfO₂ with an oxide layer of 75% B and 25% Hg", "family": "dipole layers between amorphous silica and largely crystalline hafnia", "design": {"dopant": "Hg", "codopant": "B", "share": 75}, "added_cations_1e14_per_cm2": {"B": 5.44, "Hg": 1.81}, "method": "Learned potentials made this structure. NEP89 quenched the two films, and PET-MAD relaxed them, and then, with every mass set to 25 u, melted the middle of the stack at 5000 K, held it at 3200 K for 4.5 ps, cooled it to 1400 K in 9 ps and then to 100 K, and relaxed it. r²SCAN at 500 eV (PAW, Γ point, dipole correction) then relaxed it for up to 12 steps, towards 0.12 eV/Å. Atoms tagged 0 stayed where the potentials put them, and those tagged 2 moved as one body. The undoped stacks' and crystalline oxides' values were calculated beforehand in the DFT code, with the same PAW files. A threshold shift is the vacuum step of a blank, which is the same stack with a layer of HfO₂, less this stack's.", "check_against_measurements": "This method missed its check: for six elements, differences between mean shifts were 0.32 V off, where 0.25 was allowed and predicting no change gives 0.44. That supports a large change's direction, and not its size. The other quantities are unchecked. No measured shift was compared for B. No measured shift was compared for Hg.", "limits": "There is no silicon channel, gate metal or fixed charge, and the layer was put at the interface by hand. The potentials have no explicit long-range electrostatics. PET-MAD's energies favour large dipoles more than r²SCAN's do, so it probably exaggerates differences between layers. The slab's free faces can set its gap. The melt's height is fixed by an assumed volume for each oxide, which the added thickness mostly repeats.", "note": "This is one small glass. Its step scatters from glass to glass by 0.6 to 1.2 V, depending on the layer, so only the mean of many is a prediction. A state's shares are as the DFT code divides it among the atoms, and another division would give other shares.", "zero_of_the_shifts": "The blank only adds HfO₂ to HfO₂, which should shift nothing, yet its vacuum step lies 0.26 ± 0.05 V from that of the stack with no layer, for an unknown cause. So the zero of these shifts is unsure by about that much, and those from the blank were mostly more negative than the measured ones.", "threshold_shift_of_all_cells_V": {"mean": -0.563, "standard_error": 0.1, "cells": 96, "mean_from_the_stack_with_no_layer": -0.303}, "left_out_of_the_mean_because": "the gap was under 0.2 eV", "r2SCAN": {"vacuum_step_hafnia_less_silica_eV": -1.339, "slab_gap_eV": 0.026, "highest_filled_state_shares": {"O": 0.94, "Si": 0.0, "Hf": 0.03, "B": 0.01, "Hg": 0.02}, "lowest_empty_state_shares": {"O": 0.95, "Si": 0.0, "Hf": 0.03, "B": 0.01, "Hg": 0.01}, "threshold_shift_V": -0.186, "largest_force_left_eV_per_angstrom": 0.136, "dopants": {"B": {"effective_coordination_number": 3.07, "oxygen_bond_angstrom": 1.382, "share_of_its_oxygens_on_Si": 0.31, "share_of_its_oxygens_on_Hf": 0.5}, "Hg": {"effective_coordination_number": 1.13, "oxygen_bond_angstrom": 2.116, "share_of_its_oxygens_on_Si": 0.0, "share_of_its_oxygens_on_Hf": 0.5}}, "Si_O_Si_bridges": 45, "oxygens_on_one_Si": 6, "O_O_bonds": 0}, "structure_from_the_learned_potentials": {"cell_angstrom": [10.5, 10.5, 29.0], "elements": "O Si Si O O O Si O O O O Si O Si Si O Si Si O O O Si Si O O O O O O O O O Si O O O Si Si O O O Si O O O O Si O Si O Si O O O O Si O O Si Si O O Si Si O O Si O Si O O O Hf O O Hf O O Hf O O O Hf Hf Hf O O Hf O O Hf O O Hf O O O Hf O O O O O O Hf Hf O O O O O O O O O O O Hf Hf O O O O O O Hf Hf O O Hf O O Hf Hf Hf O O O O Hf O Hf Hf Hf O O O O B Hg O O B B B O O O O Hg O B B", "tags": "1101111001111010111110111011011110010100000000110000011001111100100100001221221122211221221112221111111221112112122212211121221222112222211112211111111111111111111", "positions_angstrom": [[1.294, 2.351, 9.796], [1.748, 8.021, 9.592], [0.545, 3.571, 9.034], [10.351, 0.314, 10.623], [0.014, 4.459, 10.305], [9.304, 2.422, 13.802], [0.413, 2.68, 13.705], [4.433, 6.752, 5.447], [5.133, 9.379, 5.943], [7.501, 10.144, 9.859], [4.857, 5.515, 9.683], [10.194, 4.828, 11.873], [6.722, 9.843, 12.994], [8.955, 9.348, 7.083], [5.375, 9.605, 13.91], [5.259, 4.156, 5.503], [9.587, 7.46, 11.025], [8.121, 9.033, 13.217], [1.054, 7.072, 15.761], [5.872, 1.706, 10.163], [8.678, 4.438, 12.288], [8.358, 6.497, 8.337], [3.597, 9.808, 11.355], [0.981, 1.701, 12.535], [1.011, 2.579, 15.18], [4.256, 7.725, 7.884], [8.71, 6.655, 9.908], [10.258, 6.419, 12.052], [6.817, 6.023, 8.261], [5.374, 0.096, 15.17], [8.779, 8.613, 11.786], [5.506, 8.091, 14.519], [5.964, 0.178, 9.645], [9.848, 2.943, 8.059], [9.446, 10.3, 8.297], [4.076, 9.757, 12.907], [4.066, 5.213, 5.881], [1.16, 1.233, 10.998], [5.896, 3.523, 7.913], [5.955, 1.586, 5.988], [10.474, 4.151, 5.77], [6.244, 3.152, 6.367], [1.408, 8.662, 8.12], [2.59, 8.597, 5.88], [10.284, 9.016, 6.158], [8.441, 7.936, 7.657], [8.068, 3.297, 13.258], [0.668, 4.155, 12.985], [6.064, 0.06, 6.601], [7.864, 3.404, 6.181], [1.165, 8.214, 6.587], [2.559, 4.74, 5.433], [1.379, 4.453, 7.936], [8.504, 1.934, 10.058], [2.629, 0.561, 11.022], [1.242, 4.994, 6.385], [0.971, 6.608, 6.416], [2.418, 6.554, 9.34], [7.134, 2.56, 10.674], [8.977, 0.399, 9.73], [4.957, 9.781, 10.483], [7.002, 4.085, 10.156], [9.262, 3.897, 6.845], [3.867, 6.323, 8.674], [2.757, 8.589, 10.711], [5.434, 0.229, 8.101], [4.122, 8.143, 6.286], [0.291, 8.101, 10.217], [6.134, 4.733, 8.974], [9.126, 5.378, 7.487], [7.634, 10.082, 6.444], [3.843, 5.244, 7.48], [3.636, 2.209, 18.204], [5.488, 7.628, 21.75], [5.487, 10.352, 21.557], [0.521, 1.67, 17.005], [8.988, 7.628, 21.749], [7.24, 5.142, 23.511], [0.096, 7.542, 18.281], [5.399, 3.285, 18.059], [8.99, 10.351, 21.557], [0.237, 2.701, 23.561], [8.988, 3.849, 23.138], [8.957, 4.926, 19.491], [7.199, 2.214, 18.115], [3.737, 5.142, 23.512], [8.986, 2.377, 21.749], [3.921, 7.48, 18.267], [3.737, 7.95, 23.564], [7.237, 2.7, 23.567], [9.072, 10.239, 19.387], [0.304, 0.869, 19.958], [7.243, 6.27, 19.96], [8.989, 9.098, 23.14], [0.238, 7.95, 23.563], [0.238, 10.393, 23.514], [3.293, 6.506, 16.526], [1.739, 4.632, 19.334], [3.565, 3.74, 19.624], [1.348, 5.831, 17.684], [7.284, 9.027, 19.633], [9.032, 8.796, 17.857], [5.491, 8.657, 17.906], [0.237, 5.143, 23.512], [1.988, 3.848, 23.138], [7.266, 7.502, 18.154], [3.679, 6.238, 19.857], [4.175, 1.892, 16.142], [7.238, 10.391, 23.514], [3.794, 1.016, 19.854], [7.078, 7.294, 16.173], [8.989, 5.102, 21.554], [7.351, 3.725, 19.5], [1.988, 10.351, 21.557], [5.488, 5.102, 21.556], [5.488, 2.377, 21.751], [7.212, 1.024, 19.84], [5.488, 3.849, 23.138], [7.237, 6.513, 22.038], [6.657, 1.97, 15.994], [7.237, 3.811, 14.54], [0.257, 6.262, 19.93], [1.988, 2.377, 21.749], [9.136, 1.263, 17.924], [3.738, 2.701, 23.564], [3.737, 1.262, 22.04], [5.435, 4.78, 19.444], [7.238, 7.95, 23.566], [1.987, 5.102, 21.555], [1.988, 9.098, 23.139], [0.006, 3.708, 19.45], [1.991, 8.364, 18.097], [0.237, 6.512, 22.037], [5.489, 9.099, 23.14], [0.236, 1.262, 22.039], [1.987, 7.629, 21.747], [3.738, 10.392, 23.515], [0.175, 8.925, 19.761], [2.057, 0.653, 17.812], [1.955, 9.979, 19.472], [1.91, 3.175, 17.759], [7.237, 1.263, 22.04], [3.737, 6.513, 22.038], [5.533, 10.06, 19.393], [5.562, 6.142, 18.063], [8.109, 3.56, 16.787], [0.106, 0.127, 15.818], [3.796, 9.008, 19.739], [6.778, 7.639, 14.947], [3.361, 5.787, 13.969], [7.077, 2.476, 12.283], [0.561, 8.857, 14.288], [1.961, 6.425, 16.597], [5.398, 1.125, 16.127], [10.246, 9.831, 14.8], [9.057, 10.002, 14.116], [2.323, 7.495, 13.708], [7.782, 7.651, 13.978], [5.568, 0.767, 17.662], [3.981, 3.529, 14.883], [8.97, 6.23, 17.999], [1.358, 7.805, 14.584], [7.354, 3.166, 15.757]]}, "structure_after_r2SCAN": {"cell_angstrom": [10.5, 10.5, 29.0], "elements": "O Si Si O O O Si O O O O Si O Si Si O Si Si O O O Si Si O O O O O O O O O Si O O O Si Si O O O Si O O O O Si O Si O Si O O O O Si O O Si Si O O Si Si O O Si O Si O O O Hf O O Hf O O Hf O O O Hf Hf Hf O O Hf O O Hf O O Hf O O O Hf O O O O O O Hf Hf O O O O O O O O O O O Hf Hf O O O O O O Hf Hf O O Hf O O Hf Hf Hf O O O O Hf O Hf Hf Hf O O O O B Hg O O B B B O O O O Hg O B B", "tags": "1101111001111010111110111011011110010100000000110000011001111100100100001221221122211221221112221111111221112112122212211121221222112222211112211111111111111111111", "positions_angstrom": [[1.29, 2.351, 9.798], [1.724, 7.961, 9.548], [0.545, 3.571, 9.034], [10.326, 0.308, 10.62], [-0.015, 4.442, 10.31], [9.212, 2.253, 13.596], [0.307, 2.576, 13.635], [4.433, 6.752, 5.447], [5.133, 9.379, 5.943], [7.485, 10.133, 9.854], [4.859, 5.522, 9.685], [10.112, 4.784, 11.864], [6.631, 9.632, 12.823], [8.955, 9.348, 7.083], [5.288, 9.313, 13.702], [5.259, 4.156, 5.503], [9.578, 7.401, 10.996], [8.045, 8.9, 13.105], [0.834, 6.727, 15.461], [5.819, 1.684, 10.126], [8.591, 4.404, 12.28], [8.358, 6.497, 8.337], [3.553, 9.754, 11.259], [1.024, 1.638, 12.524], [0.767, 2.452, 15.155], [4.256, 7.725, 7.884], [8.679, 6.606, 9.914], [10.191, 6.373, 12.072], [6.817, 6.023, 8.261], [5.372, -0.348, 15.048], [8.806, 8.601, 11.721], [5.399, 7.73, 14.15], [5.949, 0.154, 9.631], [9.848, 2.943, 8.059], [9.446, 10.3, 8.297], [3.961, 9.61, 12.821], [4.066, 5.213, 5.881], [1.153, 1.206, 10.962], [5.896, 3.523, 7.913], [5.955, 1.586, 5.988], [10.474, 4.151, 5.77], [6.244, 3.152, 6.367], [1.408, 8.662, 8.12], [2.59, 8.597, 5.88], [10.284, 9.016, 6.158], [8.441, 7.936, 7.657], [7.989, 3.212, 13.182], [0.555, 4.077, 12.985], [6.064, 0.06, 6.601], [7.864, 3.404, 6.181], [1.165, 8.214, 6.587], [2.559, 4.74, 5.433], [1.379, 4.453, 7.936], [8.469, 1.924, 10.052], [2.615, 0.522, 10.944], [1.242, 4.994, 6.385], [0.971, 6.608, 6.416], [2.399, 6.502, 9.313], [7.077, 2.536, 10.629], [8.955, 0.392, 9.72], [4.941, 9.74, 10.449], [6.985, 4.073, 10.156], [9.262, 3.897, 6.845], [3.867, 6.323, 8.674], [2.73, 8.532, 10.653], [5.434, 0.229, 8.101], [4.122, 8.143, 6.286], [0.278, 8.018, 10.183], [6.134, 4.733, 8.974], [9.126, 5.378, 7.487], [7.634, 10.082, 6.444], [3.843, 5.244, 7.48], [3.622, 1.766, 17.848], [5.354, 7.073, 21.349], [5.352, 9.796, 21.155], [0.398, 1.599, 16.984], [8.853, 7.073, 21.347], [7.105, 4.587, 23.11], [-0.031, 7.066, 17.862], [5.348, 2.895, 17.689], [8.856, 9.796, 21.156], [0.103, 2.146, 23.16], [8.853, 3.294, 22.737], [8.862, 4.382, 19.021], [7.096, 1.726, 17.866], [3.602, 4.587, 23.11], [8.851, 1.822, 21.347], [3.774, 7.034, 17.826], [3.602, 7.395, 23.162], [7.103, 2.145, 23.165], [8.908, 9.675, 19.001], [0.164, 0.379, 19.528], [7.114, 5.724, 19.511], [8.855, 8.543, 22.739], [0.104, 7.395, 23.162], [0.104, 9.838, 23.112], [3.135, 6.185, 16.044], [1.742, 4.208, 18.953], [3.533, 3.215, 19.362], [1.296, 5.426, 17.302], [7.15, 8.473, 19.238], [8.894, 8.304, 17.426], [5.359, 8.21, 17.482], [0.102, 4.588, 23.11], [1.854, 3.293, 22.736], [7.121, 6.991, 17.768], [3.43, 5.72, 19.374], [4.148, 1.558, 15.766], [7.103, 9.836, 23.112], [3.696, 0.481, 19.471], [6.847, 6.68, 15.765], [8.855, 4.547, 21.152], [7.245, 3.186, 19.273], [1.854, 9.796, 21.155], [5.354, 4.547, 21.154], [5.354, 1.822, 21.35], [7.069, 0.452, 19.49], [5.354, 3.294, 22.737], [7.103, 5.958, 21.636], [6.65, 1.616, 15.723], [7.194, 3.65, 14.515], [0.113, 5.665, 19.504], [1.854, 1.821, 21.347], [8.968, 0.78, 17.676], [3.603, 2.146, 23.163], [3.603, 0.707, 21.638], [5.38, 4.304, 19.079], [7.104, 7.395, 23.164], [1.852, 4.547, 21.154], [1.854, 8.543, 22.738], [-0.08, 3.143, 18.645], [1.858, 7.985, 17.66], [0.102, 5.957, 21.636], [5.354, 8.543, 22.739], [0.102, 0.707, 21.637], [1.853, 7.073, 21.346], [3.603, 9.837, 23.113], [0.057, 8.421, 19.357], [1.947, 0.386, 17.535], [1.846, 9.522, 19.051], [2.043, 2.903, 17.383], [7.102, 0.707, 21.638], [3.603, 5.958, 21.636], [5.405, 9.556, 19.019], [5.388, 5.701, 17.685], [8.094, 3.155, 16.692], [-0.023, -0.041, 15.768], [3.661, 8.488, 19.346], [6.636, 7.257, 14.59], [3.185, 5.47, 13.577], [6.959, 2.43, 12.234], [0.505, 8.743, 14.237], [1.81, 6.057, 16.194], [5.356, 0.785, 15.844], [10.119, 9.666, 14.748], [8.909, 9.81, 14.123], [2.135, 7.261, 13.472], [7.738, 7.456, 13.786], [5.446, 0.395, 17.373], [3.925, 3.204, 14.472], [8.844, 5.765, 17.594], [1.192, 7.572, 14.364], [7.318, 2.858, 15.624]]}, "run_times": ["melt and quench of 2 cells with the learned potential PET-MAD, 64 runs (163 atoms): 2,008 to 6,392 s each on 4 vCPUs (AMD EPYC, Intel Xeon).", "r²SCAN relaxation, 120 runs (163 atoms): 135 to 1,587 s each on 16 vCPUs (AMD EPYC, Intel Xeon).", "HSE06 single point, 3 runs (163 atoms): 745 to 1,022 s each on 16 vCPUs (Intel Xeon)."]}